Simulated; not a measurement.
{"formula": "LaBO3", "space_group": "P2_1/m", "property": "point defect", "of": {"defect": "interstitial O"}, "method": {"name": "HSE06 supercell at one k-point, with the atoms held where r²SCAN left them after a search in PBEsol, and corrected for its size", "program": "VASP 6.6.1, with our DFT code for the band gap and the permittivities, and pydefect 0.10.1 for the correction"}, "notes": ["Charges from +2 to −2 were calculated, in a supercell of 60 atoms whose images lie 10.0 Å apart. There, at one mean-value k-point, away from Γ, VASP relaxed 16 defect structures with PBEsol, and then, with r²SCAN, the best at each charge that the defect held. A relaxation stops, often at its first step in the second functional, once it is predicted to gain under 4 meV more in the first or 8 meV in the second, and that gain is counted. One that runs out of steps may have up to 50 meV left. The size correction (after Kumagai and Oba) uses a static permittivity of 11.9 to 17.5 by axis.", "Each charge's spin was chosen at a k-point that splits degenerate levels, and in PBEsol unless another came close there, so a higher one may be the true one. Only its likeliest places were calculated, so a lower one may have been missed. Only the nearest neighbours are listed, so longer bonds may be left out.", "The remaining notes are on the crystal's structure and ground state.", "A real form can lie above another if it is made at high pressure or temperature. DFT can also misrank two forms, as r²SCAN puts rutile above anatase, and hcp Co above bcc.", "The gap in r²SCAN is typically 20 to 30% too narrow, by our tests."], "caution": "Some of these results are doubtful; see the notes after them.", "structure": {"cell": {"a": 4.188, "b": 5.09, "c": 6.339, "beta": 107.87}, "sites": [["La", "2e", 0.12, 0.25, 0.2756], ["B", "2e", 0.4974, 0.25, 0.753], ["O", "2e", 0.8264, 0.25, 0.8836], ["O", "4f", 0.3421, 0.0173, 0.6721]], "relaxed_in": "r²SCAN", "starting_structure": "a measured one from the Crystallography Open Database"}, "values": {"host_band_gap_eV": 6.25, "stable_charges": [1, 0, -2], "transition_levels": [{"charges": "+1/0", "above_valence_band_eV": 0.47, "below_conduction_band_eV": 5.78}, {"charges": "0/-2", "above_valence_band_eV": 1.97, "below_conduction_band_eV": 4.28}]}, "ground_state": {"method": "r²SCAN", "program": "our DFT code", "energy_above_hull_meV_per_atom": 16, "magnetic_order": "none"}, "notes_on_the_results": {"notes": ["VASP then ran HSE06 on five of the defect's structures and on the perfect cell, with the atoms held. Those are the states that were stable in r²SCAN or might become so, and the hybrid hasn't tested any other charge. The valence-band top is the perfect cell's highest level, moved by r²SCAN's step from its k-point to the true top, and the gap of 6.3 eV is HSE06's by our DFT code.", "As the Fermi level rises through the gap, the defect's charge goes from +1 to 0, then −2. (+1/0) lies 0.47 eV above the valence-band top and 5.78 eV below the conduction-band bottom. (0/−2) lies 1.97 eV above the valence-band top and 4.28 eV below the conduction-band bottom. It takes more than one electron at once (negative U), and there the charge −1 lies 0.20 eV higher.", "Counting from the valence-band top, the study from r²SCAN's energies, in the same gap, has (+1/0) at 0.59 eV; (0/−2) at 1.85 eV.", "At a charge of −2, it has 1 B at 1.42 Å. At a charge of 0, it has 1 B at 1.45 Å and 1 O at 1.51 Å. At a charge of +1, with one unpaired electron and 71% of the atoms' spin on two O, it has 1 O at 1.41 Å.", "At a charge of +1, HSE06 leaves a force of 1.2 eV/Å, net of any in the perfect cell, on an atom, so that state might gain up to some tenths of an eV by relaxing.", "Much of the conduction-band bottom lies on La, whose 4f levels r²SCAN misplaces, so the defect's levels are less sure than usual.", "In the study in r²SCAN, the last hole at a charge of +1 is bound hardly more deeply, if at all, than one that traps itself in the perfect crystal, which gains 0.56 eV with its self-interaction avoided. So it may belong or pass to the host, and that charge may not be stable. HSE06 often makes so wide a gap too narrow, by a few tenths of an eV or, in the widest, by over 2 eV, so levels may lie further from one edge or both than is given, and one just inside the true gap may be missed.", "The remaining notes are on the crystal's structure and ground state.", "The crystal lies 16 meV per atom above another structure of this formula, a measured one (COD 2208746) in space group Pnma."], "on_the_method": {"known_error": "This sort of defect wasn't checked systematically, but donors' levels deeper than 0.1 eV were 0.3 eV from measured ones on average, and anion vacancies' 0.5 eV."}}, "run_times": {"this_property": ["Our DFT code, r²SCAN single point (10 atoms, 72 k-points): 7 s on 4 vCPUs (AMD EPYC).", "Our DFT code, HSE06 single point with band energies (10 atoms, 40 k-points, bands at 3 k-points): 35 s on 16 vCPUs (AMD EPYC).", "Our DFT code, r²SCAN single point with band energies (10 atoms, 144 k-points, bands at 4 k-points): 9 s on 4 vCPUs (AMD EPYC).", "Our DFT code, r²SCAN DFPT Γ-point phonons, permittivity and Born charges with their ground state (10 atoms, 72 k-points, further k-points of its own for the field's response): 13 s on 16 vCPUs (AMD EPYC).", "pydefect, finite-size charge corrections, 20 runs: 1 to 4 s each on 4 vCPUs, summing to 48 s.", "Its runs, timed or not, include those on the perfect crystal, and the semilocal search for the defect's structures."]}}